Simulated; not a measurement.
{"formula": "Y4GeO8", "space_group": "Pnma", "property": "point defect", "of": {"defect": "F on O's site", "site": ["O", "4c", 0.1214, 0.25, 0.7764]}, "method": {"name": "HSE06 supercell at one k-point, with the atoms held where r²SCAN left them after a search in PBEsol, and corrected for its size", "program": "VASP 6.6.1, with our DFT code for the band gap and the permittivities, and pydefect 0.10.1 for the correction"}, "notes": ["The study in r²SCAN has these doubts. A charge more negative than −1 would be unusual for this defect, and isn't counted. Its last electrons may be trapped on the host's atoms beside it. Whether a charge more negative than +1 is stable isn't known, since that turns on an energy that this method can't give. The hybrid ran only on its structures, so a level beside a charge of −3 isn't settled here either.", "Only the nearest neighbours are listed, so longer bonds may be left out.", "The remaining notes are on the crystal's structure and ground state.", "The gap in r²SCAN is typically 20 to 30% too narrow, by our tests."], "caution": "Some of these results are doubtful; see the notes after them.", "values": {"host_band_gap_eV": 5.0, "stable_charges": [1], "further_charges_may_be_stable": true, "transition_levels": []}, "structure": {"cell": {"a": 18.201, "b": 7.098, "c": 5.438}, "sites": [["Y", "4c", 0.0202, 0.25, 0.0251], ["Y", "4c", 0.2157, 0.25, 0.0289], ["Y", "8d", 0.0975, 0.0067, 0.531], ["Ge", "4c", 0.3205, 0.25, 0.491], ["O", "4c", 0.1215, 0.25, 0.2767], ["O", "4c", 0.1214, 0.25, 0.7764], ["O", "4c", 0.3356, 0.25, 0.8132], ["O", "4c", 0.4016, 0.25, 0.3114], ["O", "8d", 0.0095, 0.5258, 0.2575], ["O", "8d", 0.2261, 0.5557, 0.8645]], "relaxed_in": "r²SCAN", "starting_structure": "a guess, made by putting other elements into another crystal's structure, and relaxing or resizing it with learned potentials"}, "ground_state": {"method": "r²SCAN", "program": "our DFT code", "energy_above_hull_meV_per_atom": 0, "magnetic_order": "none"}, "notes_on_the_results": {"notes": ["Charges from +1 to −3 were calculated, in a supercell of 104 atoms whose images lie 8.9 Å apart. There, at one mean-value k-point, away from Γ, VASP relaxed 21 defect structures with PBEsol, and then, with r²SCAN, the best at each charge that the defect held. A relaxation stops, often at its first step in the second functional, once it is predicted to gain under 4 meV more in the first or 8 meV in the second, and that gain is counted. One that runs out of steps may have up to 50 meV left. The size correction (after Kumagai and Oba) uses a static permittivity of 11.3 to 15.3 by axis. Of three sites it is on the one that is lowest at a charge of +1, by 0.02 and 0.99 eV in PBEsol. Its other charges were started only there, and on another site its levels may differ. Of the six sites that O has, only three were calculated.", "VASP then ran HSE06 on five of the defect's structures and on the perfect cell, with the atoms held. Those are the states that were stable in r²SCAN or might become so, and the hybrid hasn't tested any other charge. The valence-band top is the perfect cell's highest level, moved by r²SCAN's step from its k-point to the true top, and the gap of 5.0 eV is HSE06's by our DFT code.", "As the Fermi level rises through the gap, the defect's charge seems to go from +1 to −3. (+1/−3) isn't settled, and came out 3.61 eV above the valence-band top and 1.39 eV below the conduction-band bottom. It takes more than one electron at once (negative U), and there the charge 0 lies 0.68 eV higher, −1 lies 0.17 eV higher and −2 lies 0.69 eV higher.", "Counting from the valence-band top, the study from r²SCAN's energies, in the same gap, has (+1/−3) at 3.56 eV. Not all of that study's levels are settled.", "At a charge of +1, it has 4 Y at 2.34 to 2.40 Å and 6 O at 2.66 to 2.85 Å, where O had 4 Y at 2.20 to 2.29 Å and 6 O at 2.72 to 2.93 Å. At a charge of −3, it has 4 Y at 2.29 to 2.43 Å and 6 O at 2.63 to 2.75 Å, where O had 4 Y at 2.20 to 2.29 Å and 4 O at 2.72 to 2.87 Å.", "HSE06 often makes so wide a gap too narrow, by a few tenths of an eV or, in the widest, by over 2 eV, so levels may lie further from one edge or both than is given, and one just inside the true gap may be missed."], "on_the_method": {"known_error": "Twenty donors' levels were 0.13 eV from measured ones on average, but the eight deeper than 0.1 eV were 0.3 off and the worst 1.2."}}, "run_times": {"this_property": ["Our DFT code, r²SCAN single point (52 atoms, 16 k-points): 28 s on 4 vCPUs (Intel Xeon).", "Our DFT code, HSE06 single point with band energies (52 atoms, 12 k-points, bands at 1 k-point): 2.0 min on 32 vCPUs (AMD EPYC).", "Our DFT code, r²SCAN single point with band energies (52 atoms, 24 k-points, bands at 4 k-points): 14 s on 16 vCPUs (AMD EPYC).", "Our DFT code, r²SCAN DFPT Γ-point phonons, permittivity and Born charges with their ground state (52 atoms, 16 k-points, further k-points of its own for the field's response): 5.3 min on 16 vCPUs (Intel Xeon).", "pydefect, finite-size charge corrections, 26 runs: 2 to 8 s each on 4 vCPUs, summing to 86 s.", "Its runs, timed or not, include those on the perfect crystal, and the semilocal search for the defect's structures."]}}